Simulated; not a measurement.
{"formula": "FeAu5", "space_group": "C2/m", "property": "electric field gradients and quadrupole couplings", "method": {"name": "r²SCAN", "program": "dft", "known_error": "These runs use the DFT code's usual PAW data, as the ground state did."}, "notes": ["The gradients are for atoms at rest. Vzz is the tensor's principal value of largest size. A coupling is the size of eQVzz/h, for the isotope's tabulated quadrupole moment Q (Stone, IAEA, INDC(NDS)-0833, 2021). A site's number counts its element's sites in the structure's order.", "Spin–orbit coupling is left out, which can move the gradients at and beside Au. In our tests it moved some heavy elements' by next to nothing, and Bi's in Bi₂Se₃ by over half.", "The gradients are those of the magnetic state, whose order, uneven filling of the orbitals or slight distortion can give a site a gradient or an asymmetry that the structure's symmetry forbids. Where it makes a site's atoms differ, the largest is given. An NQR line leaves out the hyperfine field of that order, which would split it.", "The remaining notes are on the crystal's structure and ground state.", "r²SCAN puts the magnetic metals Cr, Fe and Co too low in energy beside many of their compounds, so one that has been made can seem unstable, most of all where that element is among its competing phases.", "A non-collinear magnetic order, of which none was calculated, may be lower.", "r²SCAN can give a metal moments that are too large, or that the real one lacks, and can choose the wrong order."], "caution": "Some of these results are doubtful; see the notes after them.", "structure": {"cell": {"a": 9.047, "b": 4.004, "c": 5.927, "beta": 108.93}, "sites": [["Fe", "2a", 0, 0, 0], ["Au", "2c", 0, 0, 0.5], ["Au", "4i", 0.341, 0, 0.6779], ["Au", "4i", 0.3307, 0, 0.161]], "relaxed_in": "r²SCAN", "starting_structure": "a calculated one from the Alexandria database"}, "values": {"sites": {"Fe": {"Vzz_1e21_V_per_m2": 3.24, "asymmetry": 0.91}, "Au1": {"Vzz_1e21_V_per_m2": 3.82, "asymmetry": 0.49, "Vzz_axis": "at 61° to its shortest bond (to Au)", "isotope": "197Au", "quadrupole_coupling_size_MHz": 50.5, "highest_NQR_line_MHz": 26.2}, "Au2": {"Vzz_1e21_V_per_m2": -5.09, "asymmetry": 0.18, "Vzz_axis": "at 27° to its shortest bond (to Au)", "isotope": "197Au", "quadrupole_coupling_size_MHz": 67.3, "highest_NQR_line_MHz": 33.9}, "Au3": {"Vzz_1e21_V_per_m2": -3.2, "asymmetry": 0.36, "Vzz_axis": "at 30° to its shortest bond (to Au)", "isotope": "197Au", "quadrupole_coupling_size_MHz": 42.4, "highest_NQR_line_MHz": 21.6}}}, "ground_state": {"method": "r²SCAN", "program": "dft", "energy_above_hull_meV_per_atom": 56, "magnetic_order": "antiferromagnetic"}, "notes_on_the_results": {"notes": ["At Au3, a coarser mesh of k-points changes the gradient by 6%.", "By Löwdin's projections in the DFT code, Au1's d orbitals hold 9.77 electrons, and dxy + dx²−y² − (dxz + dyz)/2 − dz² is 0.00, with z along the axis of Vzz; Au2's d orbitals hold 9.76 electrons, and dxy + dx²−y² − (dxz + dyz)/2 − dz² is 0.00, with z along the axis of Vzz; Au3's d orbitals hold 9.75 electrons, and dxy + dx²−y² − (dxz + dyz)/2 − dz² is +0.01, with z along the axis of Vzz. These counts move charge from anions to cations, so they compare only between sites with like neighbours, and to about 0.03 electron. A positive imbalance makes Vzz more positive, but uneven p orbitals, which aren't counted, often outweigh it.", "The gradient at Au1, Au2 and Au3 is less sure than the known error says. Those of linear gold(I) were 11 to 38% too small, and those of square-planar gold(III) up to 1.9 mm/s off, most of all where the measured one is near zero.", "At Fe, a coarser mesh of k-points may change the gradient by up to a quarter, or by 0.04 × 10²¹ V/m² where it is small.", "Where the asymmetry is near 1, Vzz's sign and axis say little.", "The remaining notes are on the crystal's structure and ground state.", "The crystal's relaxation moved far from the starting structure.", "In its magnetic order, a distortion strains the crystal by up to 1.0% and shifts atoms by up to 0.01 Å, which is averaged out in the structure that is given."]}, "run_times": {"this_property": ["r²SCAN single point with electric field gradients (12 atoms, 1,008 k-points, spin-polarised): 8.3 min on 16 vCPUs (Intel Xeon).", "r²SCAN single point with electric field gradients on a coarser k-mesh as a check (12 atoms, 480 k-points, spin-polarised): 4.6 min on 16 vCPUs (Intel Xeon).", "r²SCAN single point (12 atoms, 480 k-points, spin-polarised): 2.2 min on 16 vCPUs (AMD EPYC).", "Together these used 4.0 vCPU-hours."]}}